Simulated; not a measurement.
{"formula": "LaWBO6", "space_group": "P2_1", "property": "effective masses", "method": {"name": "r²SCAN without spin–orbit coupling or phonons, as the bare bands' conductivity masses, averaged over each edge's carriers at 300 K", "program": "The DFT code and BoltzTraP2 26.3.1", "known_error": "We have no test on bands as narrow as its holes', whose masses depend strongly on the functional, and whose real carriers often hop as small polarons, while in our tests the electrons' masses of 12 semiconductors were 8% off HSE06's."}, "notes": ["A carrier's mass is the harmonic mean over directions.", "The distance to the next band is the least at one k-point, among the states within 0.1 eV of the edge.", "Spin–orbit coupling on its heavy atoms can change the masses markedly.", "Values are capped at 50 mₑ. A heavier mass is only rough, and the interpolation's noise can make it far too light.", "Coordinates of k are in the reciprocal axes of the conventional cell.", "The remaining notes are on the crystal's structure and ground state.", "In a wide-gap oxide of Ti, V, Nb, Ta, Mo or W, the gap in r²SCAN is typically 0 to 15% below the measured edge of absorption, by our tests."], "caution": "Some of these results are doubtful; see the notes after them.", "values": {"electron_mass_mₑ": 2.6, "electron_masses_by_direction_mₑ": {"along b": 1.2, "along a": 2.9, "normal to the ab plane": "over 50"}, "electron_density_of_states_mass_mₑ": 4.6, "effective_density_of_conduction_states_at_300_K_per_cm3": 2.5e+20, "conduction_bottom_at": "near k = (0.04, 0, 0.14)", "distance_to_the_next_conduction_band_eV": 0.01, "hole_mass_mₑ": 3.6, "hole_masses_by_direction_mₑ": {"along b": 1.6, "at 24° from the normal to the bc plane": 8.6, "at 5° from [10−1]": 14}, "hole_density_of_states_mass_mₑ": 6.3, "effective_density_of_valence_states_at_300_K_per_cm3": 4e+20, "valence_top_at": "zone-boundary point k = (0.5, 0.5, −0.5)", "distance_to_the_next_valence_band_eV": 0.0}, "structure": {"cell": {"a": 6.033, "b": 4.103, "c": 9.465, "beta": 99.82}, "sites": [["La", "2a", 0.1425, 0, 0.1981], ["W", "2a", 0.2878, 0.9366, 0.6449], ["B", "2a", 0.3838, 0.4169, 0.0015], ["O", "2a", 0.0596, 0.0123, 0.7455], ["O", "2a", 0.1756, 0.5175, 0.0043], ["O", "2a", 0.2322, 0.0145, 0.4586], ["O", "2a", 0.2812, 0.5054, 0.6591], ["O", "2a", 0.4273, 0.5183, 0.2691], ["O", "2a", 0.436, 0.0917, 0.0331]], "relaxed_in": "r²SCAN", "starting_structure": "a calculated one from the Materials Project"}, "ground_state": {"method": "r²SCAN", "program": "dft", "energy_above_hull_meV_per_atom": 3, "magnetic_order": "none"}, "notes_on_the_results": {"notes": ["Electrons, whose edge lies at a point near k = (0.04, 0, 0.14): 1.25 mₑ along b, 2.94 along a and 71 normal to the ab plane, with a harmonic mean of 2.59. Their density-of-states mass, with all bands and valleys, is 4.64 mₑ. At the edge's own wavevector, the next band lies 0.04 eV higher. Among the states within 0.1 eV of the edge, that vertical distance falls to about 0.01 eV.", "Two bands meet at the valence top.", "HSE06 puts the conduction bottom at Γ, so the electrons' masses may differ from these."]}, "run_times": {"this_property": ["r²SCAN single point with band energies, 5 runs (18 atoms, 48 k-points): from 19 s (bands at 75 k-points) to 32 s (bands at 290 k-points) on 16 vCPUs (AMD EPYC), summing to 2.1 min.", "r²SCAN single point with band energies (18 atoms, 48 k-points, bands at 2 k-points): 16 s on 4 vCPUs (AMD EPYC).", "BoltzTraP2, band interpolation and Boltzmann transport (18 atoms, 10 bands, 576 irreducible k-points): 10 s on 4 vCPUs (AMD EPYC).", "Together these used 35 vCPU-minutes."]}}